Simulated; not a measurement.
{"formula": "BaGeTeO6", "space_group": "P-6c2", "property": "point defect", "of": {"defect": "Te vacancy"}, "method": {"name": "DD-RSH-CAM supercell at one k-point, with the atoms held where r²SCAN left them after a search in PBEsol, and corrected for its size", "program": "VASP 6.6.1, with our DFT code for the band gap and the permittivities, and pydefect 0.10.1 for the correction", "known_error": "This sort of defect wasn't checked systematically, but donors' levels deeper than 0.1 eV were 0.4 eV from measured ones on average, and anion vacancies' 0.2 eV."}, "notes": ["Charges from +4 to −6 were calculated, in a supercell of 72 atoms whose images lie 10.2 Å apart. There, at one mean-value k-point, away from Γ, VASP relaxed 88 defect structures with PBEsol, and then, with r²SCAN, the best at each charge that the defect held. A relaxation stops, often at its first step in the second functional, once it is predicted to gain under 4 meV more in the first or 8 meV in the second, and that gain is counted. One that runs out of steps may have up to 50 meV left. The size correction (after Kumagai and Oba) uses a static permittivity of 7.7 to 9.7 by axis.", "Each charge's spin was chosen at a k-point that splits degenerate levels, and in PBEsol unless another came close there, so a higher one may be the true one. Only the nearest neighbours are listed, so longer bonds may be left out.", "In our tests on nine oxides of Zn, Cd or main-group metals, DD-RSH-CAM's gap was always wider than the measured one, by 0.7 eV on average. So this gap may be too wide, and levels may lie nearer one edge or both than is given.", "The remaining notes are on the crystal's structure and ground state.", "The gap in r²SCAN is typically 20 to 30% too narrow, by our tests."], "caution": "Some of these results are doubtful; see the notes after them.", "structure": {"cell": {"a": 5.109, "c": 11.669}, "sites": [["Ba", "2b", 0, 0, 0.25], ["Ge", "2c", "1/3", "2/3", 0], ["Te", "2e", "2/3", "1/3", 0], ["O", "12l", 0.0039, 0.3885, 0.093]], "relaxed_in": "r²SCAN", "starting_structure": "a calculated one from the Open Quantum Materials Database"}, "values": {"host_band_gap_eV": 6.97, "stable_charges": null, "transition_levels": [{"charges": "+3/+1", "above_valence_band_eV": null, "below_conduction_band_eV": null}, {"charges": "+1/-1", "above_valence_band_eV": null, "below_conduction_band_eV": null}, {"charges": "-1/-2", "above_valence_band_eV": null, "below_conduction_band_eV": null}, {"charges": "-2/-4", "above_valence_band_eV": 5.95, "below_conduction_band_eV": 1.02}]}, "ground_state": {"method": "r²SCAN", "program": "our DFT code", "energy_above_hull_meV_per_atom": 0, "magnetic_order": "none"}, "notes_on_the_results": {"notes": ["VASP then ran DD-RSH-CAM on twelve of the defect's structures and on the perfect cell, with the atoms held. Those are the states that were stable in r²SCAN or might become so, and the hybrid hasn't tested any other charge. The valence-band top is the perfect cell's highest level, moved by r²SCAN's step from its k-point to the true top, and the gap of 7.0 eV is DD-RSH-CAM's by our DFT code. These values leave out spin–orbit coupling, which hardly changes the ground state's gap. DD-RSH-CAM's share of exact exchange falls from 100% at short range to 31% at long range, which is the inverse of the crystal's electronic permittivity, and is half way between at 0.3 Å.", "The study in r²SCAN has these doubts. At a charge of +3, but for the move of the valence-band top to HSE06's, holes are bound hardly more deeply than in the perfect crystal, if at all, and may lie on the host. So that charge isn't counted. A separate search, for the crystal's neutral vacancies, which our DFT code relaxed from a learned potential's guesses, found this defect lower, with a formation energy at the valence-band top of 8.38 eV at a charge of 0. So which charges are stable isn't settled, nor is any level or energy that this undercuts. By this method a hole also traps itself in the perfect crystal, by 0.85 eV, so no more than the rest of its depth binds it to the defect. Whether a charge more positive than +1 is stable isn't known, since that turns on an energy that this method can't give. The hybrid ran only on its structures, so a level beside a charge of +3, +1, 0 and −1 isn't settled here either.", "As the Fermi level rises through the gap, the defect's charge seems to go from +3 to +1, then −1, then −2, then −4. (+3/+1) isn't settled, and came out 2.42 eV above the valence-band top and 4.55 eV below the conduction-band bottom. It takes more than one electron at once (negative U), and there the charge +2 lies 0.25 eV higher. (+1/−1) isn't settled, and came out 4.06 eV above the valence-band top and 2.92 eV below the conduction-band bottom. It takes more than one electron at once (negative U), and there the charge 0 lies 0.33 eV higher. (−1/−2) isn't settled, and came out 5.04 eV above the valence-band top and 1.93 eV below the conduction-band bottom. (−2/−4) lies 5.95 eV above the valence-band top and 1.02 eV below the conduction-band bottom. It takes more than one electron at once, but there the charge −3 lies 0.05 eV higher, so near that a negative U isn't shown.", "Counting from the valence-band top, the study from r²SCAN's energies, in HSE06's gap of 4.9 eV, has (+3/+1) at 1.22 eV; (+1/0) at 2.26 eV; (0/−1) at 2.50 eV; (−1/−2) at 3.55 eV; (−2/−3) unsettled at 4.10 eV; (−3/−4) at 4.40 eV. That puts (+3/+1) 3.73 eV, (+1/0) 2.69 eV, (0/−1) 2.45 eV, (−1/−2) 1.40 eV and (−3/−4) 0.54 eV below HSE06's conduction-band bottom. That study's energy at a charge of −3 isn't plain r²SCAN's, whose self-interaction tends to spread a carrier. The trapped hole's energy is taken from its orbital, as calculated in the same structure without that carrier. Not all of that study's levels are settled.", "At a charge of −4, one O atom nearby moves 1.0 Å away from the site, and then has 1 Ge at 1.75 Å and 1 Ba at 2.45 Å, while 6 other O atoms move 0.5 to 1.0 Å, and two O have formed a bond of 1.48 Å. At a charge of −2, one O atom nearby moves 2.3 Å, into the empty site, and then has 2 O at 1.42 to 1.47 Å. At a charge of −1, with one unpaired electron and 78% of the atoms' spin on one O, one O atom nearby moves 2.4 Å, into the empty site, and then has 2 O at 1.41 to 1.46 Å. At a charge of +1, with three unpaired electrons and 88% of the atoms' spin on three O, one O atom nearby moves 2.2 Å, and then has 1 O at 1.24 Å, while one other O atom moves 1.9 Å, and 4 atoms have between them formed 2 O–O bonds of 1.24 to 1.32 Å. At a charge of +3, with one unpaired electron and 89% of the atoms' spin on four O, one O atom nearby moves 2.3 Å, and then has 1 O at 1.38 Å, while 2 other O atoms move 1.4 to 1.6 Å, and 6 atoms have between them formed 3 O–O bonds of 1.34 to 1.38 Å.", "At a charge of +1, DD-RSH-CAM leaves a force of 4.1 eV/Å, net of any in the perfect cell, on an atom, so that state might gain up to some tenths of an eV by relaxing. With self-interaction taken out, the study in r²SCAN traps a hole 4.40 eV from the valence-band top, at a charge of −3. Methods can differ by half an eV or more on such a carrier, even on one structure.", "At a charge of +2 at least one starting structure didn't settle, or rearranged the whole cell, and is left out. At a charge of −4 or above, the vacancy's holes can bond the anions around it in many ways. So further starting structures brought those anions together, or moved one towards the empty site. The most promising new structures, if any, were also relaxed in r²SCAN, and count where it finds them clearly lower. A still lower one isn't ruled out. Not every starting structure settled in the search for a distortion that traps a hole at a charge of −4, so a lower state at a charge of −3 may have been missed."]}, "run_times": {"this_property": ["Our DFT code, r²SCAN DFPT permittivity and Born charges with their ground state (18 atoms, 50 k-points, further k-points of its own for the field's response): 37 s on 4 vCPUs (Intel Xeon 6975P-C).", "Our DFT code, RPA@r²SCAN dielectric matrix at one q-point with its ground state (18 atoms, 4 k-points, 1,101 empty bands, 150 eV screening cutoff): 24 s on 16 vCPUs (AMD EPYC).", "Our DFT code, DD-RSH-CAM single point (18 atoms, 32 k-points): 35 s on 16 vCPUs (AMD EPYC).", "Our DFT code, DD-RSH-CAM's screened stand-in single point with band energies (18 atoms, 32 k-points, bands at 1 k-point): 54 s on 16 vCPUs (AMD EPYC).", "Our DFT code, r²SCAN single point (18 atoms, 50 k-points): 15 s on 4 vCPUs (AMD EPYC).", "Our DFT code, HSE06 single point with band energies (18 atoms, 32 k-points, bands at 1 k-point): 45 s on 16 vCPUs (AMD EPYC).", "Our DFT code, r²SCAN single point with band energies (18 atoms, 108 k-points, bands at 4 k-points): 20 s on 4 vCPUs (AMD EPYC).", "Our DFT code, r²SCAN DFPT Γ-point phonons, permittivity and Born charges with their ground state (18 atoms, 50 k-points, further k-points of its own for the field's response): 74 s on 16 vCPUs (Intel Xeon).", "pydefect, finite-size charge corrections, 125 runs: 1 to 4 s each on 4 vCPUs, summing to 4.9 min.", "Its runs, timed or not, include those on the perfect crystal, and the semilocal search for the defect's structures."]}}